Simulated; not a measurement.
{"reaction": "[TeOF₅(OH)]²⁻ + 2 H⁺ + 2 e⁻ ⇌ [TeF₅(OH)]²⁻ + H₂O", "what": "Reduction of Te(VI) with 5 × fluoride, at a net charge of −2, to Te(IV), with a proton for each electron", "ligand": {"name": "fluoride", "as_a_neutral_molecule": "HF", "SMILES_without_its_movable_protons,_and_with_its_donors_numbered": "[F-:1]"}, "about": "An equilibrium in water at 25 °C and infinite dilution, of the sort that decides what wet etches, cleans and polishes dissolve and keep in solution. A complex here has one central atom, and is given in its lowest form found, with whatever number of bound waters that has. Ions and ligands are crossed to fill series, so many of these species would really precipitate, polymerise or react further, or form too slowly to be seen, and none of that is considered.", "series": ["Reduction of M(VI) with 5 × fluoride, at a net charge of −2, to M(IV), with a proton for each electron", "Reduction of Te(VI) with 5 × L, at a net charge of −2, to Te(IV), with a proton for each electron", "Reduction of Te(VI) with n × fluoride, at a net charge of −2, to Te(IV), with a proton for each electron", "Reduction of Te(VI) with 5 × fluoride, at a net charge of q, to Te(IV), with a proton for each electron"], "method": {"solvent": "There are two models of the water, both inside a continuum. The fuller one gives each solute 12 explicit outer waters, beyond any that are bound to its centre. The other has no outer waters. The continuum has no hydrogen bonds, and hydrates small or highly charged ions too weakly, so without outer waters a reaction that neutralises charge is often too favourable by many powers of ten.", "structures": "The learned potential OrbMol-v2, with a cheap continuum and corrections from DFT, searched the number of bound waters, the donors, the protons' places, the shape and the conformation. The lowest forms were then relaxed in B3LYP-D4 by PySCF, in C-PCM water with SMD's radii, with def2-SVP on H to F, def2-TZVP on heavier atoms (less the main groups' f functions), and diffuse functions on N, chalcogens and halogens. They were ranked by their free energy in ωB97M-V, the main method, less 8 kJ/mol for each bound water, which is our estimate of its gain from outer waters. The lowest was given outer waters, as were any close second and any likely form with one or two more bound waters, which may last only among outer ones. The lowest of those was then taken, by that method and the potential's vibrations, or by DFT's own where those were in doubt. It's used in every method. The model with no outer waters uses the form from which that cluster was begun, which needn't be its own lowest. Except under its clusters, a species is described below as it is with no outer waters.", "outer_waters": "The learned potential searched about 250 arrangements of the outer waters on that form, and B3LYP-D4 relaxed the whole of the likeliest cluster in which the solute keeps its protons and ligands. Its vibrations are from one-sided differences of DFT's forces, less the potential's estimate of their anharmonic error. A solute X has the chemical potential of X(H₂O)₁₂, less that of (H₂O)₁₂ at a twelfth of the liquid's concentration. One minimum so stands for the liquid's many arrangements. Bound waters may come off as it relaxes, which leaves more than 12 outer ones, and those further ones are subtracted at water's own chemical potential. The solute's conformation isn't searched again among the waters, so it may keep an inner hydrogen bond that they would really open. A free ligand, or an ion with only water's ligands, usually has the mean of two or three independent searches. Any CCSD(T) value with outer waters is ωB97M-V's, plus what CCSD(T) changes in the reaction without them, in which each proton is for this counted as H₃O⁺ less H₂O. There is none if a species has another form among the waters.", "free_energies": "All methods share the terms for nuclear motion: a rigid rotor with B3LYP-D4's unscaled harmonic vibrations, from differences of its forces, with Grimme's free-rotor entropy for modes under about 100 cm⁻¹. Small imaginary wavenumbers, which waters' nearly free turns often give, count as real. The terms include the spin's multiplicity and the symmetry number, which for a complex and its clusters is that of its donors on the nearest ideal polyhedron, halved if it's chiral and its ligand isn't. A linear complex has the whole molecule's, if that is larger. Other forms, conformers and orbital degeneracy aren't counted. Solutes are at 1 mol/L, and water is the pure liquid.", "energies": "Final energies are single points by PySCF, in the def2-TZVPD basis with density fitting, in SMD's continuum of water at 25 °C, with SMD18's radii for Br and I and at least 2 Å for each metal. Elements past Kr have def2's scalar-relativistic core potentials, and there is no other relativity, no spin–orbit coupling and no counterpoise correction. The second continuum is C-PCM, with 1.2 times the van der Waals radii (1.32 Å for H, and at least 2.4 Å for metals) and no surface tensions. The values in a vacuum are on the same structures. There most ions with two or more negative charges don't bind their last electrons, which only the basis holds in. CCSD(T) is a composite estimate of its basis limit in a vacuum, with ωB97M-V's solvation energy added: Hartree–Fock in quadruple zeta, MP2's correlation extrapolated from triple and quadruple zeta (both by PySCF), and Psi4's DLPNO-CCSD(T) less its local MP2 in triple zeta, with its normal cut-offs, but for a tight one on pairs and looser ones on triples. The bases are jun-cc-pV(n+d)Z for H, B to F and Al to Cl, cc-pwCVnZ for the d block, and aug-cc-pwCVnZ less its highest diffuse shell for the heavier p block, with core potentials from Cu on. The d block's outer cores and the heavier p block's d shells are correlated, and other cores are frozen. On 14 small reactions of ours, the local approximation was 0.014 eV (0.6% of their mean size) from canonical CCSD(T) on average, and at most 0.04 eV (3%), and bound every complex a little too weakly.", "water": "With outer waters, a water molecule's chemical potential is the step from (H₂O)₁₂ to (H₂O)₁₃, by the means of about 16 searches of each. Without them, it's that of one molecule in the continuum, at 55.34 mol/L.", "electrons": "The electron is at the standard hydrogen electrode, with H₂ gas at 1 bar calculated in the same method.", "properties": "Charges, spins and Wiberg's bond orders are of ωB97M-V's orbitals in SMD, in intrinsic atomic orbitals that are built on the free atoms' Hartree–Fock orbitals. The frontier levels are that calculation's too, where the lowest empty one is often a diffuse state, and the dipole is about the centre of mass.", "tests": "Of 464 species that were searched again with twice the starts, 13 came out over 14 kJ/mol lower with outer waters, which is 2.5 powers of ten in a constant, and 13 as much higher. The largest fall was 25 kJ/mol. Of 925 searches of outer waters on ions that had several, 1 ended over 25 kJ/mol above their middle one, or the lower of two. Such a stray is left out, but wouldn't be noticed in a complex with a ligand, which nearly always has only one. In 189 reactions with no outer waters, ωB97M-V/def2-QZVPPD was 2.9 kJ/mol from the main method on average (4.2% of their free energies' mean size). In 189 reactions with no outer waters, ωB97M-V by Psi4 was 0.9 kJ/mol from the main method on average (1.3% of their free energies' mean size).", "runs": "The runs below include those on rival forms, whose warnings needn't apply to the forms that are used."}, "results": [{"model": "with 12 outer waters", "equation": "[TeOF₅(OH)]²⁻ + 2 H⁺ + 2 e⁻ ⇌ [TeF₅(OH)]²⁻ + H₂O", "known_error": "Against 76 potentials that were measured, or follow from measured constants, ωB97M-V's values with 12 outer waters were 0.20 V off on average (34% of their mean size), with a mean error of +0.12. The other methods' average misses were: PBE0-D3(BJ) 0.19, r²SCAN-D4 0.31, CCSD(T) 0.08 (on 12). Between like-charged cases that differ only in the ion or the ligand, the 104 changes were off by 35% of their measured mean size, and 96% of the 83 of 0.2 V or more had the right sign. Within one oxidation state, the 46 changes were off by 14% of their measured mean size, and 100% of the 35 of 0.2 V or more had the right sign. The check of ωB97M-V, whose marks were 0.3 V, 50% and 85%, was passed. For the 2 with this case's charges, the mean error was −0.12. Too few have this ion or this ligand to give an error for those.", "scatter": "Independent searches of one solute's outer waters scatter by about 6 kJ/mol, which here is a standard deviation of about 0.04 in the value.", "standard potential against the hydrogen electrode, in V": {"ωB97M-V": 1.37, "PBE0-D3(BJ)": 1.45, "r²SCAN-D4": 1.25, "CCSD(T)": 1.29}, "agreement": "The 4 methods agree in sign, and span 0.20, or 15% of ωB97M-V's value. They share the structures and the model of the water, whose errors aren't in that spread."}, {"model": "with no outer waters", "equation": "[TeOF₅(OH)]²⁻ + 2 H⁺ + 2 e⁻ ⇌ [TeF₅(OH)]²⁻ + H₂O", "known_error": "Against 76 potentials that were measured, or follow from measured constants, ωB97M-V's values with no outer waters were 0.47 V off on average (83% of their mean size), with a mean error of +0.43. The other methods' average misses were: PBE0-D3(BJ) 0.36, r²SCAN-D4 0.27, LC-ωPBE-D3(BJ) 0.44, CCSD(T) 0.29 (on 12). Between like-charged cases that differ only in the ion or the ligand, the 104 changes were off by 29% of their measured mean size, and 99% of the 83 of 0.2 V or more had the right sign. Within one oxidation state, the 46 changes were off by 18% of their measured mean size, and 100% of the 35 of 0.2 V or more had the right sign. The check of ωB97M-V, whose marks were 0.3 V, 50% and 85%, was missed. For the 2 with this case's charges, the mean error was −0.19. Too few have this ion or this ligand to give an error for those.", "standard potential against the hydrogen electrode, in V": {"ωB97M-V": 1.26, "PBE0-D3(BJ)": 1.32, "r²SCAN-D4": 1.14, "LC-ωPBE-D3(BJ)": 1.23, "CCSD(T)": 1.19}, "agreement": "The 5 methods agree in sign, and span 0.18, or 14% of ωB97M-V's value. They share the structures and the model of the water, whose errors aren't in that spread.", "in_another_continuum": {"ωB97M-V in C-PCM": 1.29}}], "change_per_unit_of_pH_V": -0.059, "free_energy's_parts_kJ_per_mol, with H₂ as the reductant": {"ωB97M-V energy in a vacuum": -262.2, "ωB97M-V SMD solvation": 9.2, "B3LYP-D4 nuclear motion, with spin and symmetry": 9.9, "total with no outer waters": -243.1, "ωB97M-V change to the model with outer waters": -20.7, "total with 12 outer waters": -263.8}, "species": [{"species": "[TeOF₅(OH)]²⁻", "spin": "singlet", "coordination_number": 7, "shape": "pentagonal bipyramidal", "opposite_each_other": ["O and OH"], "bonds_to_the_centre": [{"donor": "F", "B3LYP-D4_lengths_Å": [2.031, 2.031, 2.044, 2.044, 2.049], "ωB97M-V_bond_orders": [0.39, 0.39, 0.38, 0.38, 0.38]}, {"donor": "O", "B3LYP-D4_lengths_Å": [1.841], "ωB97M-V_bond_orders": [1.0]}, {"donor": "OH", "B3LYP-D4_lengths_Å": [1.96], "ωB97M-V_bond_orders": [0.65]}], "ωB97M-V_charges_e": {"Te": 2.9, "F, on average": -0.68, "O": -1.08, "OH": -0.43}, "most_positive_proton": {"on": "O", "ωB97M-V_charge_e": 0.418, "B3LYP-D4_bond_length_Å": 0.976}, "ωB97M-V_levels_eV": {"highest filled": -10.614, "lowest empty": -0.552}, "ωB97M-V_dipole_D": 5.16, "ωB97M-V_SMD_solvation_energy_kJ_per_mol": -864.5, "CCSD_T1_diagnostic": 0.0162, "B3LYP-D4_zero_point_energy_kJ_per_mol": 67.3, "symmetry_number": 5, "searched": {"relaxations by the learned potential": 176, "constitutions ranked by DFT": 3, "forms that DFT began to relax": 6}, "B3LYP-D4_harmonic_wavenumbers_cm⁻¹": "88 123 210 216 235 264 284 291 301 306 341 348 415 416 440 440 462 576 738 1056 3707", "B3LYP-D4_atoms_Å": "Te 0.000 0.000 0.000; F -0.613 1.722 0.916; F 1.566 0.740 1.094; F 1.602 -1.246 -0.244; F -0.455 -1.325 -1.471; F -1.818 0.498 -0.756; O -0.690 -1.045 1.350; O 0.710 1.102 -1.457; H 1.510 1.548 -1.118", "its_clusters_with_outer_waters": [{"hydrogen_bonds_given_to_the_outer_waters": 1, "hydrogen_bonds_taken_from_them": 8, "ωB97M-V_charge_on_them_e": -0.3, "B3LYP-D4_bonds_to_the_centre_Å": {"F": [2.034, 2.042, 2.05, 2.051, 2.063], "O": [1.84], "OH": [1.912]}, "ωB97M-V_chemical_potential_less_that_with_no_outer_waters_kJ_per_mol": -18.7}], "the_first_cluster's_B3LYP-D4_atoms_Å": "Te 0.000 0.000 0.000; F -1.164 1.614 0.541; F 0.087 0.215 2.038; F 1.314 -1.392 0.711; F 0.780 -1.021 -1.598; F -0.744 0.843 -1.696; O -1.437 -1.141 0.142; O 1.419 1.275 -0.132; H 2.363 0.859 0.032; O 4.131 -0.475 2.730; H 4.653 -1.290 2.763; H 3.264 -0.710 3.152; O -1.813 -3.115 1.972; H -0.908 -3.415 2.200; H -1.648 -2.340 1.382; O 1.686 -1.064 3.845; H 1.528 -1.998 3.604; H 1.109 -0.576 3.219; O -2.546 -2.652 -1.807; H -2.015 -2.114 -1.171; H -2.922 -3.357 -1.235; O 3.451 -1.587 -1.697; H 3.615 -2.489 -1.384; H 2.476 -1.479 -1.660; O -3.864 1.387 -0.163; H -2.940 1.476 0.144; H -3.780 0.859 -0.990; O -4.772 3.908 -0.788; H -5.696 3.930 -0.499; H -4.462 2.996 -0.562; O -3.316 -4.540 0.163; H -2.741 -4.117 0.850; H -2.909 -5.403 -0.008; O 3.788 0.417 0.169; H 3.916 0.052 1.082; H 3.808 -0.358 -0.443; O 0.955 -3.448 2.436; H 1.481 -4.234 2.226; H 1.130 -2.811 1.709; O -3.269 -0.006 -2.529; H -2.352 0.292 -2.364; H -3.228 -0.969 -2.344; O -1.629 2.494 3.128; H -2.265 3.188 2.901; H -1.385 2.099 2.267"}, {"species": "[TeF₅(OH)]²⁻", "spin": "singlet", "coordination_number": 6, "shape": "distorted octahedral", "opposite_each_other": ["F and F", "F and F", "F and OH"], "bonds_to_the_centre": [{"donor": "F", "B3LYP-D4_lengths_Å": [2.021, 2.1, 2.107, 2.231, 2.339], "ωB97M-V_bond_orders": [0.48, 0.41, 0.4, 0.3, 0.23]}, {"donor": "OH", "B3LYP-D4_lengths_Å": [2.019], "ωB97M-V_bond_orders": [0.67]}], "ωB97M-V_charges_e": {"Te": 2.25, "F, on average": -0.74, "OH": -0.53}, "most_positive_proton": {"on": "O", "ωB97M-V_charge_e": 0.393, "B3LYP-D4_bond_length_Å": 0.974}, "ωB97M-V_levels_eV": {"highest filled": -9.067, "lowest empty": 0.814}, "ωB97M-V_dipole_D": 3.88, "ωB97M-V_SMD_solvation_energy_kJ_per_mol": -824.5, "CCSD_T1_diagnostic": 0.017, "B3LYP-D4_zero_point_energy_kJ_per_mol": 51.4, "symmetry_number": 4, "searched": {"relaxations by the learned potential": 176, "constitutions ranked by DFT": 3, "forms that DFT began to relax": 9}, "B3LYP-D4_harmonic_wavenumbers_cm⁻¹": "41 77 86 108 147 187 196 218 240 266 306 325 345 399 452 522 947 3730", "B3LYP-D4_atoms_Å": "Te 0.000 0.000 0.000; F -0.774 2.132 0.571; F -0.576 0.679 -1.814; F 0.800 -1.418 1.526; F -1.946 -0.778 0.134; F 1.901 0.739 -0.527; O 0.439 -1.608 -1.140; H 0.799 -2.274 -0.526", "its_clusters_with_outer_waters": [{"hydrogen_bonds_given_to_the_outer_waters": 1, "hydrogen_bonds_taken_from_them": 8, "ωB97M-V_charge_on_them_e": -0.44, "B3LYP-D4_bonds_to_the_centre_Å": {"F": [2.025, 2.068, 2.107, 2.18, 2.696], "OH": [1.946]}, "ωB97M-V_chemical_potential_less_that_with_no_outer_waters_kJ_per_mol": -48.4}], "the_first_cluster's_B3LYP-D4_atoms_Å": "Te 0.000 0.000 0.000; F -1.768 1.441 1.437; F -1.784 -0.705 -0.648; F 2.061 0.345 0.620; F -0.191 -1.217 1.660; F 0.259 0.905 -1.885; O 0.774 -1.538 -0.908; H 0.507 -2.447 -0.535; O 3.962 1.527 -0.979; H 3.558 1.359 -1.859; H 3.314 1.134 -0.359; O -2.092 3.246 -0.445; H -1.987 2.588 0.290; H -2.544 4.000 -0.041; O 2.236 -4.058 1.767; H 2.883 -4.770 1.652; H 2.748 -3.217 1.625; O 0.221 -3.948 -0.074; H 0.949 -4.072 0.586; H -0.597 -3.877 0.472; O 2.866 -1.812 -2.607; H 2.095 -1.723 -1.991; H 2.624 -2.521 -3.223; O -1.841 -3.401 1.698; H -2.722 -3.077 1.394; H -1.317 -2.583 1.821; O -4.266 -2.322 0.901; H -5.010 -2.711 1.386; H -4.190 -1.396 1.249; O -4.001 0.208 1.899; H -4.690 0.802 1.564; H -3.140 0.678 1.709; O 3.626 -1.757 1.367; H 4.161 -1.926 0.555; H 3.037 -1.010 1.123; O -0.014 2.012 3.305; H -0.706 1.824 2.621; H -0.384 2.726 3.844; O 5.027 -2.244 -0.977; H 5.280 -3.178 -1.027; H 4.279 -2.148 -1.616; O 2.569 0.863 -3.347; H 1.701 0.959 -2.900; H 2.754 -0.097 -3.254"}], "run_times": ["a search by a learned potential (OrbMol-v2, with a cheap continuum), with single points and forces by B3LYP-D4 in C-PCM water in PySCF, 2 runs (11 to 12 atoms): 110 to 141 s each on 8 vCPUs (AMD EPYC).", "relaxation of the likeliest forms by B3LYP-D4 in C-PCM water, in PySCF, 2 runs (11 to 12 atoms): 196 to 199 s each on 8 vCPUs (AMD EPYC, Intel Xeon).", "a search by a learned potential (OrbMol-v2, with a cheap continuum), with single points by B3LYP-D4 in C-PCM water in PySCF (3 atoms): 18 s on 8 vCPUs (AMD EPYC).", "relaxation of the likeliest forms by B3LYP-D4 in C-PCM water, in PySCF (3 atoms): 17 s on 4 vCPUs (AMD EPYC).", "vibrations by B3LYP-D4 in C-PCM water, in PySCF, 4 runs (2 to 9 atoms): 5 to 219 s each on 4 vCPUs (AMD EPYC).", "def2-TZVPD single points in PySCF, in four functionals in SMD water, and in ωB97M-V also in C-PCM and a vacuum, 4 runs (2 to 9 atoms): 5 to 286 s each on 4 vCPUs (AMD EPYC, Intel Xeon).", "a search of outer waters by a learned potential (OrbMol-v2, with a cheap continuum), 2 runs (44 to 45 atoms): 497 to 748 s each on 32 vCPUs (AMD EPYC, Intel Xeon).", "relaxation with outer waters by B3LYP-D4 in C-PCM water, in PySCF, 2 runs (44 to 45 atoms): 541 to 651 s each on 16 vCPUs (AMD EPYC).", "vibrations with outer waters by B3LYP-D4 in C-PCM water, in PySCF, 3 runs (44 to 45 atoms): 961 to 1,769 s each on 32 vCPUs (AMD EPYC).", "def2-TZVPD single points in PySCF, in three functionals in SMD water, 2 runs (44 to 45 atoms): 808 to 865 s each on 16 vCPUs (AMD EPYC).", "relaxation by B3LYP-D4 in C-PCM water, in PySCF (2 atoms): 17 s on 4 vCPUs (AMD EPYC)."]}